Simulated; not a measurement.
{"formula": "Ca2GaGeP", "space_group": "P2_1/m", "property": "surface energy and work function", "of": {"face": "(1 0 -1)", "termination": "Ge, with Ca at 0.85 Å beneath it as cut"}, "method": {"name": "r²SCAN+rVV10 on a slab", "program": "dft", "known_error": "In our r²SCAN tests, work functions were 0.2 eV too low on average and up to 0.7 (37 faces of 16 crystals), and five elements' mean surface energies within 21% of measurement; compounds' are untested."}, "notes": ["The surface stress is rough: in our test on one face of a metal, it went from 0.8 to 1.9 N/m with the mesh and the thickness.", "The cut breaks 15.3 Ca–Ge (3.26 to 3.29 Å) bonds per nm², for the two new faces together.", "The slab is bare and stoichiometric. A learned potential (PET-OMat) chose its cut and starting positions, from which r²SCAN+rVV10 relaxed it. A reconstruction may have been missed, and no other thickness was tried."], "caution": "The crystal's structure or ground state is in some doubt; see the notes after the results.", "values": {"surface_energy_J_per_m2": 0.75, "work_function_eV": 3.24, "tensile_surface_stress_averaged_over_directions_N_per_m": -1.2, "outer_atoms_move_out_from_slab_middle_A": {"Ge": -0.42}}, "structure": {"cell": {"a": 7.187, "b": 4.098, "c": 8.721, "beta": 106.81}, "sites": [["Ca", "2e", 0.1724, 0.25, 0.3989], ["Ca", "2e", 0.229, 0.25, 0.969], ["Ga", "2e", 0.4988, 0.25, 0.7282], ["Ge", "2e", 0.6996, 0.25, 0.3042], ["P", "2e", 0.8285, 0.25, 0.8225]], "relaxed_in": "r²SCAN+rVV10", "starting_structure": "a calculated one from the Alexandria database", "slab": {"atoms": 20, "thickness_A": 12.5, "surface_cell": {"a": 4.1, "b": 9.56, "gamma": 90.0}}}, "ground_state": {"method": "r²SCAN+rVV10", "program": "dft", "energy_above_hull_meV_per_atom": 70, "magnetic_order": "none"}, "notes_on_the_results": {"notes": ["The slab has a gap of 0.20 eV, at whose middle the Fermi level is taken.", "The remaining notes are on the crystal's structure and ground state.", "In r²SCAN+rVV10, a gap as narrow as this crystal's is often half the real one, or less."]}, "run_times": {"this_property": ["The learned potential PET-OMat, first guess at the structure, which DFT may not use (10 atoms): 11 s on 4 vCPUs (AMD EPYC).", "The learned potential PET-OMat, screening and relaxations of candidate slabs, 3 runs (at most 128 atoms): from 30 s (1 face) to 2.8 min (15 faces) on 16 vCPUs, summing to 4.1 min.", "r²SCAN+rVV10 relaxation in a fixed cell, 3 runs (20 atoms, cell with vacuum, 5 steps): from 22 s (36 k-points) to 42 s (45 k-points) on 16 vCPUs, summing to 93 s.", "r²SCAN+rVV10 single point, 6 runs: from 16 s (20 atoms, 98 k-points, cell with vacuum) to 37 s (10 atoms, 980 k-points) on 16 vCPUs, summing to 2.2 min.", "r²SCAN+rVV10 single point with band energies, 3 runs (20 atoms, cell with vacuum): from 29 s (84 k-points, bands at 21 k-points) to 40 s (112 k-points, bands at 26 k-points) on 16 vCPUs (AMD EPYC), summing to 1.7 min.", "Together these used 2.5 vCPU-hours.", "These runs were for 3 cuts of its faces together."]}}